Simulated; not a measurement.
{"formula": "BaSrPdO3", "space_group": "Imm2", "property": "spin–orbit splittings at the band edges", "method": {"name": "r²SCAN with spin–orbit coupling", "program": "dft", "known_error": "In our tests on 11 semiconductors with no atom heavier than tellurium, r²SCAN's split-off energies were typically 5% under the measured ones (in Carrier and Wei, arXiv:cond-mat/0403409), while its gaps are usually too narrow, and its spin splittings have had only one test against measurement (Sakano et al., arXiv:1205.3005)."}, "notes": ["The bands, and so the gap, were made self-consistent with spin–orbit coupling, with no atom moved.", "Coordinates of k are in the reciprocal axes of the conventional cell."], "caution": "Some of these results are doubtful; see the notes after them.", "structure": {"cell": {"a": 3.7, "b": 4.05, "c": 13.061}, "sites": [["Ba", "2a", 0, 0, 0], ["Sr", "2a", 0, 0, 0.2926], ["Pd", "2a", 0, 0, 0.6457], ["O", "2a", 0, 0, 0.486], ["O", "2a", 0, 0, 0.8016], ["O", "2b", 0, 0.5, 0.6596]], "relaxed_in": "r²SCAN", "starting_structure": "a calculated one, made by putting other elements into a structure from the Materials Project or the Crystallography Open Database and relaxing it with the learned potential PET-OMat"}, "values": {"r²SCAN_gap_without_the_coupling_eV": 0.63, "r²SCAN_gap_with_the_coupling_eV": 0.63, "valence_top_at": "near k = (0.5, 0.49, 0.02)", "conduction_bottom_at": "zone-boundary point k = (0, 0, 1)", "valence_spin_splitting_meV": 4, "valence_spin_splitting_coefficient_α_eV_Å": 0.12, "conduction_spin_splitting_meV": 0, "conduction_spin_splitting_coefficient_α_eV_Å": 0.26}, "ground_state": {"method": "r²SCAN", "program": "dft", "energy_above_hull_meV_per_atom": 15, "magnetic_order": "none"}, "notes_on_the_results": {"notes": ["r²SCAN's gap with the coupling, 0.63 eV, is well under HSE06's with spin–orbit coupling, 2.04, which can make the spin splittings many times too large.", "Without the coupling, neither edge is a threefold level that lies clear of the other bands, so no split-off energy is given.", "Spins at the valence edge: the band's two branches lie 4.1 meV apart. The edge lies 0.020 Å⁻¹ from the zone-boundary point k = (0.5, 0.5, 0), where time reversal makes them meet, and under 1 meV higher than the band there. Near that point they part by 2αk, with a linear coefficient α of 0.12 eV Å roughly along [0 1 0] and next to nothing across it. The spins keep mostly to one axis, roughly along [2 −1 0]. Their component along it makes up 99% of their squared length, with each direction of k weighted by its splitting squared. The points that are equivalent to it, or nearly, have other axes, and over them all the share is 71%. Rashba's pattern makes up 32% of the spins' squared length, with the same weights.", "Spins at the conduction edge: the band's two branches lie within 1 meV of each other. Near the zone-boundary point k = (0, 0, 1) they part by 2αk, with a linear coefficient α of 0.26 eV Å along [0 1 0] and next to nothing across it. The spins keep mostly to one axis, along [1 0 0]. Their component along it makes up 100% of their squared length, with each direction of k weighted by its splitting squared. Rashba's pattern makes up 47% of the spins' squared length, with the same weights.", "The remaining notes are on the crystal's structure and ground state.", "In our tests on compounds of Rh, Ir, Pd, Pt or Au with oxygen or a halogen, so narrow a gap in r²SCAN was typically 45 to 65% narrower than HSE06's, which may itself be too wide."]}, "run_times": {"this_property": ["r²SCAN+SOC single point with band energies (6 atoms, 200 k-points, with a search for the band edges over many further k-points): 21 s on 16 vCPUs (AMD EPYC)."]}}